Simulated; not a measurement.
{"formula": "La4MgZn3", "space_group": "Pmmm", "property": "electric field gradients and quadrupole couplings", "method": {"name": "r²SCAN", "program": "dft", "known_error": "In our tests on 74 crystals, 83 quadrupole couplings of various elements lay typically 10% from the measured ones, and within 25% four times in five, though small ones can be far off."}, "notes": ["The gradients are for atoms at rest. Vzz is the tensor's principal value of largest size. A coupling is the size of eQVzz/h, for the isotope's tabulated quadrupole moment Q (Stone, IAEA, INDC(NDS)-0833, 2021). A site's number counts its element's sites in the structure's order."], "caution": "Some of these results are doubtful; see the notes after them.", "values": {"sites": {"La1": {"Vzz_1e21_V_per_m2": -3.43, "asymmetry": 0.52, "Vzz_axis": "along c", "isotope": "139La", "quadrupole_coupling_size_MHz": 17.1, "highest_NQR_line_MHz": 3.56}, "La2": {"Vzz_1e21_V_per_m2": -1.32, "asymmetry": 0.12, "Vzz_axis": "along a", "isotope": "139La", "quadrupole_coupling_size_MHz": 6.59, "highest_NQR_line_MHz": 1.41}, "La3": {"Vzz_1e21_V_per_m2": 0.78, "asymmetry": 0.0, "Vzz_axis": "along c", "isotope": "139La", "quadrupole_coupling_size_MHz": 3.89, "highest_NQR_line_MHz": 0.833}, "Mg": {"Vzz_1e21_V_per_m2": -0.41, "asymmetry": 0.59, "isotope": "25Mg", "quadrupole_coupling_size_MHz": 1.98, "highest_NQR_line_MHz": 0.562}, "Zn1": {"Vzz_1e21_V_per_m2": -0.58, "asymmetry": 0.27, "isotope": "67Zn", "quadrupole_coupling_size_MHz": 1.71, "highest_NQR_line_MHz": 0.506}, "Zn2": {"Vzz_1e21_V_per_m2": 0.51, "asymmetry": 0.62, "isotope": "67Zn", "quadrupole_coupling_size_MHz": 1.51, "highest_NQR_line_MHz": 0.425}}}, "structure": {"cell": {"a": 3.807, "b": 5.379, "c": 10.752}, "sites": [["La", "1a", 0, 0, 0], ["La", "1c", 0, 0, 0.5], ["La", "2r", 0, 0.5, 0.262], ["Mg", "1f", 0.5, 0.5, 0], ["Zn", "1h", 0.5, 0.5, 0.5], ["Zn", "2s", 0.5, 0, 0.2423]], "relaxed_in": "r²SCAN", "starting_structure": "a calculated one from the Alexandria database"}, "ground_state": {"method": "r²SCAN", "program": "dft", "energy_above_hull_meV_per_atom": 16, "magnetic_order": "none"}, "notes_on_the_results": {"notes": ["At Mg, Zn1 and Zn2, a coarser mesh of k-points may change the gradient by up to a quarter, or by 0.04 × 10²¹ V/m² where it is small."]}, "run_times": {"this_property": ["r²SCAN single point with electric field gradients, 2 runs (8 atoms): 13 s (840 k-points) and 23 s (1,836 k-points) on 16 vCPUs (AMD EPYC)."]}}